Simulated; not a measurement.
{"formula": "CaNb2O6", "space_group": "C2/m", "property": "elastic stiffness", "method": {"name": "r²SCAN, from the stresses under strains of about 1% with the atoms relaxed, at 0 K", "program": "dft", "known_error": "In our tests of r²SCAN on semiconductors and insulators without moments, the bulk modulus was typically 6% from the measured one (167 crystals), and the shear modulus 4%, mostly too high (57)."}, "notes": ["The constants are the independent ones, in Voigt's notation, with x along a and y in the plane of a and b.", "The first three moduli are a polycrystal's, as Hill's means of Reuss's and Voigt's bounds, and they give the sound speeds and the Debye temperature. The hydrostatic bulk modulus is a single crystal's, in the limit of zero pressure. The minimum conductivity is Cahill's estimate of what vibrations alone would carry in the same solid fully disordered, at high temperature, and isn't the crystal's.", "An elastically stable crystal can still have unstable vibrations.", "The remaining notes are on the crystal's structure and ground state.", "In a wide-gap oxide of Ti, V, Nb, Ta, Mo or W, the gap in r²SCAN is typically 0 to 15% below the measured edge of absorption, by our tests."], "structure": {"cell": {"a": 9.99, "b": 3.816, "c": 7.229, "beta": 115.86}, "sites": [["Ca", "2a", 0, 0, 0], ["Nb", "4i", 0.1799, 0, 0.6305], ["O", "4i", 0.0182, 0, 0.6888], ["O", "4i", 0.2994, 0, 0.432], ["O", "4i", 0.3377, 0, 0.8804]], "relaxed_in": "r²SCAN", "starting_structure": "a calculated one from the Alexandria database"}, "values": {"bulk_modulus_GPa": 103, "shear_modulus_GPa": 51.8, "young_modulus_GPa": 133, "poisson_ratio": 0.28, "elastically_stable": true, "elastic_constants_GPa": {"C11": 161, "C12": 81.8, "C13": 73.2, "C22": 253, "C23": 52.9, "C33": 130, "C44": 52.5, "C55": 68.1, "C66": 46.4, "C15": 23.2, "C25": 5.2, "C35": -5.4, "C46": 12.9}, "density_g_per_cm3": 4.31, "hydrostatic_bulk_modulus_GPa": 98.9, "bulk_modulus_bounds_GPa": [98.9, 107], "shear_modulus_bounds_GPa": [47.8, 55.8], "universal_anisotropy_index": 0.92, "bulk_over_shear_modulus": 1.98, "young_moduli_along_x_y_z_GPa": [98.7, 209, 91.4], "linear_compressibilities_along_x_y_z_per_TPa": [2.98, 1.91, 5.22], "longitudinal_sound_speed_km_per_s": 6.31, "transverse_sound_speed_km_per_s": 3.46, "mean_sound_speed_km_per_s": 3.86, "debye_temperature_K": 480, "minimum_lattice_thermal_conductivity_W_per_m_K": 1.3}, "measured": ["Measured on CaNb2O6 (orthorhombic, Pbcn): density 4.7 g/cm³ (single crystal, directly measured, not X-ray, direct density measurement).", "Measured on CaNb2O6 (Pbcn): density 4.72 g/cm³."], "ground_state": {"method": "r²SCAN", "program": "dft", "energy_above_hull_meV_per_atom": 16, "magnetic_order": "none"}, "notes_on_the_results": {"notes": ["The remaining notes are on the crystal's structure and ground state.", "The crystal lies 16 meV per atom above another structure of this formula, a measured one (COD 9000191) in space group Pbcn."]}, "run_times": {"this_property": ["r²SCAN relaxation in a fixed cell for the elastic constants, 9 runs (9 atoms, 180 k-points): from 5 s (1 step) to 17 s (5 steps) on 16 vCPUs (AMD EPYC), summing to 98 s."]}}